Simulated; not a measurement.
{"series": "Reduction of Mn(III) with n × peroxide, at a net charge of +3 − n, to Mn(II), with no proton", "what_changes": "the number of ligands, n", "about": "These values are gathered from the members' own records, and the series may have further members that aren't given here. A pair of members is compared in the methods that have both. The methods disagree on it if two put it in opposite orders, each by more than any stated margin, and it's otherwise too close to tell if one is within that margin. Signs are counted likewise. A percentage is null where the mean size is within the margin. Agreement between methods doesn't show that they're right.", "quantities": [{"quantity": "standard potential against the hydrogen electrode, in V, with 12 outer waters", "methods_and_checks": ["Single points in def2-TZVPD and SMD water, with any CCSD(T) in a local approximation (DLPNO) and near its basis limit, on B3LYP-D4's structures and vibrations of the lowest forms that a learned potential proposed, at 25 °C. Any CCSD(T) has ωB97M-V's outer waters. All methods share their arrangements, which scatter by about 6 kJ/mol a solute, so small differences between members may be chance. Against 76 potentials that were measured, or follow from measured constants, ωB97M-V's values with 12 outer waters were 0.20 V off on average (34% of their mean size), with a mean error of +0.12. The other methods' average misses were: PBE0-D3(BJ) 0.19, r²SCAN-D4 0.31, CCSD(T) 0.08 (on 12). Between like-charged cases that differ only in the ion or the ligand, the 104 changes were off by 35% of their measured mean size, and 96% of the 83 of 0.2 V or more had the right sign. Within one oxidation state, the 46 changes were off by 14% of their measured mean size, and 100% of the 35 of 0.2 V or more had the right sign. The check of ωB97M-V, whose marks were 0.3 V, 50% and 85%, was passed."], "members": [{"member": "n = 1", "note": "[Mn(HO₂)(H₂O)₅]²⁺ + e⁻ ⇌ [Mn(HO₂)(H₂O)₅]⁺. Its record lists a doubt.", "ωB97M-V": 0.99, "PBE0-D3(BJ)": 0.87, "r²SCAN-D4": 0.32}, {"member": "n = 2", "note": "[Mn(HO₂)₂(H₂O)₄]⁺ + e⁻ ⇌ [Mn(HO₂)₂(H₂O)₄].", "ωB97M-V": 0.52, "PBE0-D3(BJ)": 0.44, "r²SCAN-D4": -0.15}, {"member": "n = 3", "note": "[Mn(HO₂)₂(H₂O₂)(OH)(H₂O)₂] + e⁻ ⇌ [Mn(HO₂)₃(H₂O)₃]⁻.", "ωB97M-V": 0.28, "PBE0-D3(BJ)": 0.21, "r²SCAN-D4": -0.37}], "agreement": {"margin": 0.05, "all methods": {"on_each_member's_sign": {"agree": 1, "disagree": 2}, "on_each_pair's_order": {"agree": 3, "disagree": 0}}, "PBE0-D3(BJ) against ωB97M-V": {"on_each_member's_sign": {"agree": 3, "disagree": 0}, "on_each_pair's_order": {"agree": 3, "disagree": 0}, "mean_difference": -0.09, "mean_absolute_difference_as_percent_of_the_mean_size": 15.1, "mean_absolute_difference_in_changes_between_members_as_percent_of_their_mean_size": 7.0}, "r²SCAN-D4 against ωB97M-V": {"on_each_member's_sign": {"agree": 1, "disagree": 2}, "on_each_pair's_order": {"agree": 3, "disagree": 0}, "mean_difference": -0.663, "mean_absolute_difference_as_percent_of_the_mean_size": 111.2, "mean_absolute_difference_in_changes_between_members_as_percent_of_their_mean_size": 2.8}}}, {"quantity": "standard potential against the hydrogen electrode, in V, with no outer waters", "methods_and_checks": ["Single points in def2-TZVPD and SMD water, with any CCSD(T) in a local approximation (DLPNO) and near its basis limit, on B3LYP-D4's structures and vibrations of the lowest forms that a learned potential proposed, at 25 °C. Each species' form was chosen by ωB97M-V, allowing for outer waters, and so needn't be its lowest without them, or in another method. Against 76 potentials that were measured, or follow from measured constants, ωB97M-V's values with no outer waters were 0.47 V off on average (83% of their mean size), with a mean error of +0.43. The other methods' average misses were: PBE0-D3(BJ) 0.36, r²SCAN-D4 0.27, LC-ωPBE-D3(BJ) 0.44, CCSD(T) 0.29 (on 12). Between like-charged cases that differ only in the ion or the ligand, the 104 changes were off by 29% of their measured mean size, and 99% of the 83 of 0.2 V or more had the right sign. Within one oxidation state, the 46 changes were off by 18% of their measured mean size, and 100% of the 35 of 0.2 V or more had the right sign. The check of ωB97M-V, whose marks were 0.3 V, 50% and 85%, was missed."], "members": [{"member": "n = 1", "note": "[Mn(HO₂)(H₂O)₅]²⁺ + e⁻ ⇌ [Mn(HO₂)(H₂O)₅]⁺. Its record lists a doubt.", "ωB97M-V": 1.22, "PBE0-D3(BJ)": 0.91, "r²SCAN-D4": 0.39, "LC-ωPBE-D3(BJ)": 1.02}, {"member": "n = 2", "note": "[Mn(HO₂)₂(H₂O)₄]⁺ + e⁻ ⇌ [Mn(HO₂)₂(H₂O)₄].", "ωB97M-V": 0.54, "PBE0-D3(BJ)": 0.19, "r²SCAN-D4": -0.35, "LC-ωPBE-D3(BJ)": 0.3}, {"member": "n = 3", "note": "[Mn(HO₂)₂(H₂O₂)(OH)(H₂O)₂] + e⁻ ⇌ [Mn(HO₂)₃(H₂O)₃]⁻.", "ωB97M-V": 0.01, "PBE0-D3(BJ)": -0.3, "r²SCAN-D4": -0.78, "LC-ωPBE-D3(BJ)": -0.25}], "agreement": {"margin": 0.05, "all methods": {"on_each_member's_sign": {"agree": 1, "disagree": 1, "too_close_to_tell": 1}, "on_each_pair's_order": {"agree": 3, "disagree": 0}}, "PBE0-D3(BJ) against ωB97M-V": {"on_each_member's_sign": {"agree": 2, "disagree": 0, "too_close_to_tell": 1}, "on_each_pair's_order": {"agree": 3, "disagree": 0}, "mean_difference": -0.323, "mean_absolute_difference_as_percent_of_the_mean_size": 54.8, "mean_absolute_difference_in_changes_between_members_as_percent_of_their_mean_size": 3.3}, "r²SCAN-D4 against ωB97M-V": {"on_each_member's_sign": {"agree": 1, "disagree": 1, "too_close_to_tell": 1}, "on_each_pair's_order": {"agree": 3, "disagree": 0}, "mean_difference": -0.837, "mean_absolute_difference_as_percent_of_the_mean_size": 141.8, "mean_absolute_difference_in_changes_between_members_as_percent_of_their_mean_size": 8.3}, "LC-ωPBE-D3(BJ) against ωB97M-V": {"on_each_member's_sign": {"agree": 2, "disagree": 0, "too_close_to_tell": 1}, "on_each_pair's_order": {"agree": 3, "disagree": 0}, "mean_difference": -0.233, "mean_absolute_difference_as_percent_of_the_mean_size": 39.5, "mean_absolute_difference_in_changes_between_members_as_percent_of_their_mean_size": 5.0}}}]}